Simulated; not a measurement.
{"formula": "MoSeS", "space_group": "R3m", "property": "vacancy", "of": {"defect": "Mo vacancy", "charge": 0}, "method": {"name": "r²SCAN+rVV10 supercell, relaxed in a fixed cell", "program": "dft", "known_error": "In 25 pure metals the vacancy's energy was 0.3 eV from the measured one on average and up to 1.1 eV off, and five vacancies other than O's in compounds with a gap were 0.2 to 1.1 eV too low; no alloy or metallic compound was checked, and of magnetic compounds only two oxides, whose O vacancies were 0.3 and 0.9 eV too high."}, "notes": ["It is in a supercell of 75 atoms that repeats every 11.3 Å.", "In the compound the chemical potential of Mo is at most its element's, and wherever it is lower, the vacancy costs less by as much.", "A hybrid might put the form with bonded anions lowest, since a functional without exact exchange favours holes that are spread out. HSE with 34.5% exact exchange and spin–orbit coupling puts the Te–Te pair of CdTe's Cd vacancy 0.52 eV under the tetrahedral form (Kavanagh et al., arXiv:2103.00984).", "Only the neutral defect was calculated, though in a crystal with a gap a charged one may cost less."], "caution": "The crystal's structure or ground state is in some doubt; see the notes after the results.", "values": {"formation_energy_with_its_atom_put_in_its_element_eV": 6.6, "the_same_with_no_atom_moved_eV": 6.78, "element_as": "bcc Mo (space group Im-3m)", "change_of_net_moment_muB": 0.0}, "structure": {"cell": {"a": 3.24, "c": 19.014}, "sites": [["Mo", "3a", 0, 0, 0], ["Se", "3a", 0, 0, 0.4223], ["S", "3a", 0, 0, 0.2534]], "relaxed_in": "r²SCAN+rVV10", "starting_structure": "a calculated one from the Open Quantum Materials Database"}, "ground_state": {"method": "r²SCAN+rVV10", "program": "dft", "energy_above_hull_meV_per_atom": 7, "magnetic_order": "none"}, "notes_on_the_results": {"notes": ["Relaxing moves the nearest atoms: 3 S by 0.08 Å outwards; 3 Se by 0.06 Å inwards.", "The crystal's gap in r²SCAN+rVV10 is 0.93 eV, and the vacancy leaves 6.0 empty states about 0.2 eV above the valence band.", "A learned potential (PET-OMat) gave DFT its first guess, and found no other low minimum by pushing the atoms around this vacancy. Six further starting structures for DFT had a new bond or two between the vacancy's anions. Those gave no clearly lower form. Also relaxed: the same site from a starting structure with bonded anions, 0.28 eV higher (its largest move is S's 0.84 Å and its shortest new contact is S–Se at 2.21 Å); the same site from a starting structure with bonded anions, 0.86 eV higher (its largest move is S's 0.54 Å and its shortest new contact is S–Se at 2.26 Å).", "The remaining notes are on the crystal's structure and ground state.", "At its size, the gap in r²SCAN+rVV10 is typically 20 to 40% too narrow, by our tests, and can be under half the real one."]}, "run_times": {"this_property": ["The learned potential PET-OMat, relaxations of a supercell with a vacancy (74 atoms, 1 defect position): 29 s on 16 vCPUs (Intel Xeon).", "r²SCAN+rVV10 relaxation in a fixed cell, 11 runs (2×2×2 k-mesh): from 38 s (74 atoms, 5 steps) to 3.2 min (74 atoms, 17 steps) on 16 vCPUs, summing to 18 min.", "r²SCAN+rVV10 single point, 16 runs (74 atoms, spin-polarised): from 51 s to 2.4 min (both of those: 2×2×2 k-mesh) on 16 vCPUs (AMD EPYC), summing to 23 min.", "r²SCAN+rVV10 single point, 2 runs (3 atoms): 6 s (200 k-points) and 8 s (800 k-points) on 4 vCPUs (AMD EPYC).", "Together these used 11 vCPU-hours.", "Its runs, timed or not, include those on the perfect crystal, but not any shared ones behind its element's energy."]}}